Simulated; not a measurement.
{"formula": "Tl6MnCl8", "space_group": "Fm-3m", "property": "refractive index and optical absorption", "method": {"name": "r²SCAN+U+rVV10 by independent particles, moved to HSE06's gap, without excitons, local fields, phonons or spin–orbit coupling", "program": "dft", "known_error": "We have no test on magnets, and in our tests on 54 other crystals with direct gaps over 1.2 eV, it missed the refractive index measured below the gap by 3% on average."}, "notes": ["In a magnet one shift for all transitions is crude, and those within an ion's own shell, which colour many such crystals, are missing.", "Spin–orbit coupling, which is left out, narrows the band gap by an estimated 0.22 eV, and may move the onsets by as much.", "The onsets share the error of HSE06's gap. In our tests on 44 magnetic insulators of 3d metals, HSE06 missed the measured gap, mostly an edge of absorption, by 0.7 eV on average, and was usually too wide.", "The remaining notes are on the crystal's structure and ground state.", "In our tests on five chlorides and bromides, the gap in r²SCAN with a U was up to 1.5 eV too narrow.", "With spin–orbit coupling a gap in r²SCAN+U+rVV10 is usually too narrow, so it needn't be nearer the real one than the gap without.", "r²SCAN+U+rVV10 can choose the wrong magnetic order, or give one to a crystal that really has none."], "caution": "The crystal's structure or ground state is in some doubt; see the notes after the results.", "values": {"refractive_index_at_long_wavelengths": 1.97, "electronic_permittivity": 3.88, "refractive_index_at_589_nm": 2.05, "abbe_number": 17, "onset_of_direct_absorption_at_1_per_μm_eV": 3.41, "onset_above_band_gap_eV": 0.19, "onset_of_direct_absorption_at_10_per_μm_eV": 4.15, "direct_absorption_at_589_nm_per_μm": 0, "efficiency_of_an_ideal_solar_cell_0.5_μm_thick_by_direct_absorption_percent": 1.7}, "structure": {"cell": {"a": 12.555}, "sites": [["Tl", "24d", 0, 0.25, 0.25], ["Mn", "4a", 0, 0, 0], ["Cl", "8c", 0.25, 0.25, 0.25], ["Cl", "24e", 0.2053, 0, 0]], "relaxed_in": "r²SCAN+U+rVV10 (U = 1.7 eV on Mn)", "starting_structure": "a calculated one, made by putting other elements into a structure from the Materials Project or the Crystallography Open Database and relaxing it with the learned potential PET-OMat"}, "ground_state": {"method": "r²SCAN+U+rVV10", "program": "dft", "energy_above_hull_meV_per_atom": 55, "magnetic_order": "ferromagnetic", "kind_of_order_is_decided_in_this_method": false}, "notes_on_the_results": {"notes": ["Every transition is moved up by 0.51 eV, which makes the least direct gap 3.22 eV, as in HSE06. That is also its band gap.", "The transition across r²SCAN+U+rVV10's least direct gap, at Γ, is allowed: its Kane energy 2|p|²/m is 2.18 eV, as a mean over polarisations. That is summed over the 3 transitions within about 0.03 eV of the lowest.", "Up to 10 eV, the mean ε₂, smoothed by 0.1 eV, has peaks of 2.0 at 4.6 eV and 6.8 at 6.3 eV.", "The remaining notes are on the crystal's structure and ground state.", "The magnetic order is undecided, since the lowest states are too close to rank with confidence. The spins lie 8.9 Å or more apart and hardly couple, so they would be paramagnetic at all but the lowest temperatures.", "The gap depends on the order: in r²SCAN+U+rVV10 and on the same k-points, another state, with opposed spins and no net moment, has a gap that is 0.07 eV wider."]}, "run_times": {"this_property": ["HSE06 single point (15 atoms, 16 k-points, spin-polarised): 14 s on 16 vCPUs (AMD EPYC).", "r²SCAN+U+rVV10 single point with independent-particle optics (15 atoms, 108 k-points, 168 bands, k·p interpolation between the k-points, spin-polarised): 46 s on 16 vCPUs (Intel Xeon).", "r²SCAN+U+rVV10 single point with independent-particle optics (15 atoms, 108 k-points, 1 k-point for the optics, 40 empty bands, spin-polarised): 61 s on 16 vCPUs (Intel Xeon).", "Together these used 32 vCPU-minutes."]}}